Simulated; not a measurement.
{"formula": "GeTe", "space_group": "R3m", "property": "surface energy and band edges", "of": {"face": "(0 1 -1 5)", "terminations": ["Ge, with Te at 0.63 Å beneath it as cut", "Te, with Ge at 0.63 Å beneath it as cut"]}, "method": {"name": "r²SCAN+rVV10 on a slab", "program": "dft"}, "notes": ["The cut breaks 17.1 Ge–Te (2.81 to 3.23 Å) bonds per nm², for the two new faces together.", "The slab's two sides differ, so its energy and stress are their means, and any pair of numbers is in the order of the terminations.", "The slab is bare and stoichiometric. A learned potential (PET-OMat) chose its cut.", "The values leave out spin–orbit coupling.", "The remaining notes are on the crystal's structure and ground state.", "A real form can lie above another if it is made at high pressure or temperature. DFT can also misrank two forms, as r²SCAN puts rutile above anatase, and hcp Co above bcc.", "Without spin–orbit coupling, a narrow gap in r²SCAN+rVV10 of a compound of Sb, Te, Hg or Tl can be too wide as well as too narrow."], "caution": "Some of these results are doubtful; see the notes after them.", "values": {"mean_surface_energy_J_per_m2": null, "ionisation_energy_eV": null, "electron_affinity_eV": null}, "structure": {"cell": {"a": 4.172, "c": 10.811}, "sites": [["Ge", "3a", 0, 0, 0], ["Te", "3a", 0, 0, 0.4677]], "relaxed_in": "r²SCAN+rVV10", "starting_structure": "a calculated one from the Materials Project", "slab": {"atoms": 22, "thickness_A": 20.4, "surface_cell": {"a": 4.17, "b": 7.32, "gamma": 73.4}}}, "ground_state": {"method": "r²SCAN+rVV10", "program": "dft", "energy_above_hull_meV_per_atom": 24, "magnetic_order": "none"}, "notes_on_the_results": {"notes": ["As cut, the slab has an electric field inside, from a polar cut or from charge that passes between its sides, and it wasn't relaxed. Another termination of this face needn't have one. Such a field tilts a slab's levels, and makes its energy depend on its thickness. So its figures are unreliable, and none is given as a value.", "The remaining notes are on the crystal's structure and ground state.", "The crystal lies 24 meV per atom above another structure of this formula, one from Alexandria in space group R-3m, whose strongest bonds, judged by their lengths, form layers."], "on_the_method": {"known_error": "None applies, since it gives no value."}}, "run_times": {"this_property": ["The learned potential PET-OMat, first guess at the structure, which DFT may not use (2 atoms): 10 s on 4 vCPUs (AMD EPYC).", "The learned potential PET-OMat, screening and relaxations of candidate slabs, 6 runs (at most 128 atoms): from 15 s (1 face) to 59 s (13 faces) on 16 vCPUs, summing to 3.1 min.", "r²SCAN+rVV10 single point, 12 runs (cell with vacuum): from 15 s (14 atoms, 49 k-points) to 5.2 min (44 atoms, 20 k-points) on 16 vCPUs (AMD EPYC), summing to 17 min.", "r²SCAN+rVV10 single point, 12 runs: from 7 s (2 atoms, 490 k-points) to 1.7 min (4 atoms, 1,976 k-points) on 4 vCPUs (AMD EPYC), summing to 7.0 min.", "r²SCAN+rVV10 relaxation in a fixed cell, 4 runs (cell with vacuum): from 2.1 min (16 atoms, 24 k-points, 5 steps) to 17 min (44 atoms, 12 k-points, 6 steps) on 16 vCPUs (AMD EPYC), summing to 31 min.", "r²SCAN+rVV10 single point with band energies, 2 runs (cell with vacuum): 2.6 min (22 atoms, 35 k-points, bands at 35 k-points) and 9.6 min (44 atoms, 20 k-points, bands at 20 k-points) on 16 vCPUs.", "r²SCAN+rVV10 single point with band energies (2 atoms, 7×7×7 k-mesh, bands at 1 k-point): 4 s on 4 vCPUs (AMD EPYC).", "HSE06 single point with band energies (2 atoms, 7×7×7 k-mesh, bands at 8 k-points): 58 s on 16 vCPUs (Intel Xeon).", "HSE06 single point, 2 runs (cell with vacuum): 3.3 min (16 atoms, 12 k-points) and 23 min (32 atoms, 6 k-points) on 16 vCPUs (AMD EPYC).", "Together these used 25 vCPU-hours.", "These runs were for 7 cuts of its faces together."]}}